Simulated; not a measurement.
{"formula": "Mg4Pd5Sn", "space_group": "P4/mmm", "property": "electric field gradients and quadrupole couplings", "method": {"name": "r²SCAN", "program": "our DFT code", "known_error": "In our tests on 74 crystals, 83 quadrupole couplings of various elements lay typically 10% from the measured ones, and within 25% four times in five, though small ones can be far off."}, "notes": ["The gradients are for atoms at rest. Vzz is the tensor's principal value of largest size. A coupling is the size of eQVzz/h, for the isotope's tabulated quadrupole moment Q (Stone, IAEA, INDC(NDS)-0833, 2021). A site's number counts its element's sites in the structure's order.", "Spin–orbit coupling is left out, which can move the gradients at and beside Sn. In our tests it moved some heavy elements' by next to nothing, and Bi's in Bi₂Se₃ by over half."], "caution": "Some of these results are doubtful; see the notes after them.", "values": {"sites": {"Mg1": {"Vzz_1e21_V_per_m2": 0.12, "asymmetry": 0.0, "Vzz_axis": "along c", "isotope": "25Mg", "quadrupole_coupling_size_MHz": 0.596, "highest_NQR_line_MHz": 0.179}, "Mg2": {"Vzz_1e21_V_per_m2": 0.42, "asymmetry": 0.0, "Vzz_axis": "along c", "isotope": "25Mg", "quadrupole_coupling_size_MHz": 2.01, "highest_NQR_line_MHz": 0.604}, "Pd1": {"Vzz_1e21_V_per_m2": -1.93, "asymmetry": 0.0, "isotope": "105Pd", "quadrupole_coupling_size_MHz": 30.8, "highest_NQR_line_MHz": 9.25}, "Pd2": {"Vzz_1e21_V_per_m2": -1.8, "asymmetry": 0.0, "isotope": "105Pd", "quadrupole_coupling_size_MHz": 28.8, "highest_NQR_line_MHz": 8.64}, "Pd3": {"Vzz_1e21_V_per_m2": -0.97, "asymmetry": 0.0, "isotope": "105Pd", "quadrupole_coupling_size_MHz": 15.5, "highest_NQR_line_MHz": 4.66}, "Sn": {"Vzz_1e21_V_per_m2": -9.0, "asymmetry": 0.0}}}, "structure": {"cell": {"a": 3.21, "c": 15.758}, "sites": [["Mg", "2g", 0, 0, 0.0978], ["Mg", "2g", 0, 0, 0.2932], ["Pd", "1c", 0.5, 0.5, 0], ["Pd", "2h", 0.5, 0.5, 0.1948], ["Pd", "2h", 0.5, 0.5, 0.394], ["Sn", "1b", 0, 0, 0.5]], "relaxed_in": "r²SCAN", "starting_structure": "a calculated one from the Alexandria database"}, "ground_state": {"method": "r²SCAN", "program": "our DFT code", "energy_above_hull_meV_per_atom": 55, "magnetic_order": "none"}, "notes_on_the_results": {"notes": ["At Mg1, a coarser mesh of k-points changes the gradient by 10%.", "The gradient at Pd1, Pd2 and Pd3 is what is left of large parts that cancel. In our repeats of gradients over 0.3 × 10²¹ V/m² that passed our other checks, our DFT code's and VASP's sizes differed by over a quarter at 3 of 36 sites of Pd and 12 of 55 of Pt.", "At Pd1, Pd2, Pd3 and Sn, a coarser mesh of k-points may change the gradient by up to a quarter, or by 0.04 × 10²¹ V/m² where it is small."]}, "run_times": {"this_property": ["Our DFT code, r²SCAN single point with electric field gradients (10 atoms, 2,592 k-points): 15 s on 16 vCPUs (AMD EPYC).", "Our DFT code, r²SCAN single point with electric field gradients (10 atoms, 1,176 k-points): 32 s on 4 vCPUs (AMD EPYC).", "Together these used 6.1 vCPU-minutes."]}}